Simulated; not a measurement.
{"formula": "KSb3O4Cl2", "space_group": "Amm2", "property": "orbital make-up of the electronic states", "method": {"name": "r²SCAN, with Löwdin's projections of the states", "program": "our DFT code", "known_error": "In our tests on 61 crystals, our DFT code and VASP agreed within 0.05 eV on a centre and 1 point on a share nine times in ten, but another choice of orbitals often changes a share by 10 to 60% of itself, and typically moves a centre by 0.1 eV, or by 0.3 for an early metal's d and 0.7 for a metal's p."}, "notes": ["Our DFT code projects the states on free atoms' orbitals, made orthogonal by Löwdin's method, and our own script averages over energy, so counts and shares are approximate.", "A shell's centre is the mean energy of the middle 80% of its filled states, over all its element's atoms, and its marks are the means around their 10% and 90% points. Its count includes its share of the bonds, so a formally empty shell has one too.", "What a shell has below the lowest energy that is counted, as in the 2s bands of N, O and F, is left out, so its count can be short.", "Energies are from the valence-band top, and states are counted down to −12 eV, or −17 for K 3p and Sb 5s. A shell may have gaps between its marks, so its centre is a mean and needn't be a level. Weight in a distant band can pull a mark far out, and the centre too.", "The shares of the highest filled and the lowest empty state are means over any states that are degenerate with them. Those within 0.3 eV can differ, since a flatter band nearby can outweigh that state.", "The rest of the states lies in shells that aren't named, such as most elements' outer s, or in no orbital, as between the atoms. Most metals' empty p shells aren't projected on, so their neighbours' counts and shares take in part of that weight.", "These states are calculated without spin–orbit coupling, which would split Sb 5p.", "The remaining notes are on the crystal's structure and ground state.", "The gap in r²SCAN is typically 20 to 30% too narrow, by our tests."], "values": {"filled_shells": {"K 3p": {"electrons_per_atom": 6.0, "centre_eV": -11.81, "lower_mark_eV": -11.9, "upper_mark_eV": -11.7}, "Sb 5s": {"electrons_per_atom": 1.6, "centre_eV": -6.5, "lower_mark_eV": -9.6, "upper_mark_eV": -0.6}, "Sb 5p": {"electrons_per_atom": 1.5, "centre_eV": -3.84, "lower_mark_eV": -5.9, "upper_mark_eV": -1.0}, "O 2p": {"electrons_per_atom": 5.0, "centre_eV": -3.61, "lower_mark_eV": -7.4, "upper_mark_eV": -1.4}, "Cl 3p": {"electrons_per_atom": 5.6, "centre_eV": -1.77, "lower_mark_eV": -3.2, "upper_mark_eV": -0.8}}, "shares_within_0.3_eV_of_the_valence_band_top_percent": {"O 2p": 34, "Cl 3p": 29, "Sb 5s": 23, "Sb 5p": 12, "the rest": 2}, "shares_within_0.3_eV_of_the_conduction_band_bottom_percent": {"Sb 5p": 74, "Sb 5s": 4, "Cl 3p": 4, "O 2p": 3, "the rest": 15}, "shares_of_the_highest_filled_state_percent": {"Cl 3p": 39, "O 2p": 27, "Sb 5s": 23, "Sb 5p": 10, "the rest": 1}, "shares_of_the_lowest_empty_state_percent": {"Sb 5p": 73, "Sb 5s": 7, "O 2p": 4, "Cl 3p": 1, "the rest": 16}}, "structure": {"cell": {"a": 5.388, "b": 5.381, "c": 12.714}, "sites": [["K", "2a", 0, 0, 0], ["Sb", "2a", 0, 0, 0.2733], ["Sb", "2b", 0.5, 0, 0.4358], ["Sb", "2b", 0.5, 0, 0.7694], ["O", "8f", 0.2624, 0.2372, 0.3525], ["Cl", "2a", 0, 0, 0.6306], ["Cl", "2b", 0.5, 0, 0.1146]], "relaxed_in": "r²SCAN", "starting_structure": "a calculated one, made by putting other elements into a structure from the Materials Project or the Crystallography Open Database and relaxing it with the learned potential PET-OMat"}, "ground_state": {"method": "r²SCAN", "program": "our DFT code", "energy_above_hull_meV_per_atom": 44, "magnetic_order": "none"}, "notes_on_the_results": {"notes": ["The highest energy at which K 3p holds most of the states is −11.72 eV, and the next band begins 1.60 eV above that."]}, "run_times": {"this_property": ["Our DFT code, r²SCAN single point with density of states (10 atoms, 5×5×5 k-mesh, 11×11×11 k-mesh for the density of states): 28 s on 16 vCPUs (Intel Xeon)."]}}